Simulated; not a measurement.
{"formula": "FePt2", "space_group": "Immm", "property": "magnetic ground state among collinear orders", "method": {"name": "r²SCAN", "program": "dft", "known_error": "On metals of V to Ni other than oxides and halides in our tests, it told rightly whether a magnet has a net moment or is an antiferromagnet in 82 of 96, made strong magnets' net moments 14% too large on average, and gave moments to 13 of 22 that have no magnetic order. Its competing phases and elements may have used any of our builds. Put on one zero, their energies agreed within 0.13 meV per atom in nine of ten, but about one magnetic run in fifty ended in another state."}, "notes": ["The moments are spins alone, and a site's is that within a sphere whose radius is about 0.4 of its atom's shortest bond.", "The values with spin–orbit coupling rest on a further run, with no atom moved and the spins started along c. All the others leave it out.", "Moments that are too large can reverse the polarisation's sign, as they do in iron.", "r²SCAN puts the magnetic metals Cr, Fe and Co too low in energy beside many of their compounds, so one that has been made can seem unstable, most of all where that element is among its competing phases.", "In our tests r²SCAN made most magnetic metals' net moments too large, a few by over half. A weak moment can be several times too large, and even a large one may not be real."], "caution": "Some of these results are doubtful; see the notes after them.", "structure": {"cell": {"a": 2.744, "b": 3.707, "c": 8.541}, "sites": [["Fe", "2a", 0, 0, 0], ["Pt", "4i", 0, 0, 0.3405]], "relaxed_in": "r²SCAN", "starting_structure": "a calculated one from the Alexandria database"}, "values": {"magnetic_order": "ferromagnetic", "kind_of_order_is_decided_in_this_method": true, "net_moment_μB_per_formula_unit": 3.89, "magnetisation_T": 1.04, "site_moments_μB": {"Fe": 3.38, "Pt": 0.33}, "spin_polarisation_at_fermi_level_percent": -22, "with_spin_orbit": {"sizes_of_spin_moments_μB": {"Fe": 3.36, "Pt": 0.31}, "net_spin_moment_μB_per_formula_unit": 3.83}, "without_it_on_the_same_k_points": {"sizes_of_spin_moments_μB": {"Fe": 3.38, "Pt": 0.33}, "net_spin_moment_μB_per_formula_unit": 3.89}, "list_of_orders": [{"order": "parallel spins", "energy_meV_per_magnetic_atom": 0}, {"order": "spins opposed in none of the Fe–Fe pairs at 2.75 Å, none at 3.71 Å and half at 4.85 Å", "energy_meV_per_magnetic_atom": 38}, {"order": "spins opposed in none of the Fe–Fe pairs at 2.75 Å, none at 3.71 Å and all at 4.85 Å", "energy_meV_per_magnetic_atom": 68}, {"order": "spins opposed in half of the Fe–Fe pairs at 2.75 Å, none at 3.71 Å and 1/4 at 4.85 Å", "energy_meV_per_magnetic_atom": 94}, {"order": "spins opposed in all of the Fe–Fe pairs at 2.75 Å, none at 3.71 Å and half at 4.85 Å", "energy_meV_per_magnetic_atom": 161}]}, "ground_state": {"method": "r²SCAN", "program": "dft", "energy_above_hull_meV_per_atom": 33}, "notes_on_the_results": {"notes": ["By their coarse meshes of k-points, the list's energies can be several meV off.", "The polarisation is averaged over about 0.1 eV, and is negative since it favours the minority spin.", "Another structure of this formula, one from Alexandria in space group I4/mmm, lies 29 meV per atom below the crystal.", "This is the lowest state found from 11 collinear starts. The list's distances and energies, per Fe, are from rougher runs with fewer k-points, on the structure relaxed from parallel spins. With the two compared states relaxed and with the full k-points, the best other state of short period (spins opposed in none of the pairs at 2.75 Å, none at 3.71 Å and all at 4.85 Å) lies 67 meV per Fe higher. An order that turns over less often, as with two layers up and two down, or unevenly, as with one spin in four, lies closer to parallel spins, at +38 meV per Fe in the rougher runs, but isn't counted as the best other state. The list leaves out further states, from +167 up."]}}